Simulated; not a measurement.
{"formula": "NaSCN", "space_group": "Pnma", "property": "Seebeck coefficient against doping and temperature", "of": {"carriers": "electrons"}, "method": {"name": "Boltzmann equation at a constant relaxation time, on r²SCAN's bands with spin–orbit coupling", "program": "The DFT code and BoltzTraP2 26.3.1", "known_error": "In our only tests with gaps over 1 eV in r²SCAN, on three oxides and TiCoSb, whose gaps reach 2.2 eV, it fell short of all 14 measured coefficients, typically by a third. Our checks add no k-points between the lines that a note describes, so a value can occasionally be off by several times what they show, above all where many bands cross near an edge, as in a supercell."}, "notes": ["Each mass is that of one parabolic band with as many electrons and the same conductivity or Seebeck coefficient.", "The values without an axis are for grains of all orientations side by side.", "While one sign of carrier conducts, the coefficient depends on how the relaxation time changes with energy, and not on its length. The second set of values has scattering in proportion to the density of states, which in doped crystals missed measurements by more, nearly always falling short, and sometimes had the wrong sign.", "Doping only moves the Fermi level in the static crystal's bands, which is crude at 10²¹ per cm³. Phonon drag and polarons are left out, and whether the crystal can be so doped or so heated isn't calculated.", "The remaining notes are on the crystal's structure and ground state.", "The gap in r²SCAN is typically 20 to 30% too narrow, by our tests."], "caution": "Some of these results are doubtful; see the notes after them.", "structure": {"cell": {"a": 13.343, "b": 4.019, "c": 5.614}, "sites": [["Na", "4c", 0.1047, 0.25, 0.0597], ["C", "4c", 0.3844, 0.25, 0.1244], ["N", "4c", 0.4338, 0.25, 0.2985], ["S", "4c", 0.3145, 0.25, 0.8867]], "relaxed_in": "r²SCAN", "starting_structure": "a measured one from the Crystallography Open Database"}, "values": {"net_doping_per_cm3": [1e+18, 1e+19, 1e+20, 1e+21], "seebeck_coefficient_microvolt_per_K": {"300 K": [-652, -454, -263, -104], "600 K": [-749, -551, -354, -169], "900 K": [-796, -598, -400, -207]}, "seebeck_coefficient_with_scattering_by_density_of_states_microvolt_per_K": {"300 K": [-582, -385, -197, -63], "600 K": [-687, -488, -293, -120], "900 K": [-742, -544, -346, -159]}, "seebeck_coefficient_by_axis_microvolt_per_K": {"a": {"300 K": [-650, -453, -265, -103], "600 K": [-747, -549, -352, -164], "900 K": [-797, -599, -401, null]}, "b": {"300 K": [-677, -480, -288, -121], "600 K": [-774, -576, -379, -189], "900 K": [-817, -619, -421, -225]}, "c": {"300 K": [-644, -446, -253, -97], "600 K": [-738, -540, -343, -159], "900 K": [-784, -586, -388, -195]}}, "conductivity_over_relaxation_time_1e18_per_ohm_m_s": {"300 K": [0.019, 0.19, 1.9, 16], "600 K": [0.016, 0.16, 1.6, 15], "900 K": [0.014, 0.14, 1.4, 13]}, "conductivity_over_relaxation_time_by_axis_1e18_per_ohm_m_s": {"a": {"300 K": [0.0044, 0.044, 0.42, 4.0], "600 K": [0.0037, 0.037, 0.37, 3.4], "900 K": [0.0032, 0.032, 0.31, null]}, "b": {"300 K": [0.013, 0.13, 1.4, 14], "600 K": [0.014, 0.14, 1.4, 14], "900 K": [0.013, 0.13, 1.3, 13]}, "c": {"300 K": [0.039, 0.39, 3.8, 30], "600 K": [0.03, 0.3, 3.0, 27], "900 K": [0.025, 0.25, 2.4, 22]}}, "fermi_level_above_the_conduction_band_bottom_eV": {"300 K": [-0.13, -0.07, 0.0, 0.09], "600 K": [-0.32, -0.2, -0.08, 0.06], "900 K": [-0.54, -0.36, -0.18, 0.02]}, "conductivity_mass_in_electron_masses": {"300 K": [1.5, 1.5, 1.5, 1.7], "600 K": [1.8, 1.8, 1.8, 1.9], "900 K": [2.1, 2.1, 2.1, 2.2]}, "seebeck_mass_in_electron_masses": {"300 K": [3.4, 3.4, 3.5, 3.8], "600 K": [3.6, 3.6, 3.6, 3.7], "900 K": [3.5, 3.5, 3.5, 3.4]}, "highest_power_factor_over_relaxation_time_1e10_W_per_m_K2_s": {"300 K": 18, "600 K": 42, "900 K": 55}, "doping_at_that_power_factor_per_cm3": {"300 K": 6e+20, "600 K": 1e+21, "900 K": 1e+21}, "seebeck_coefficient_at_that_power_factor_microvolt_per_K": {"300 K": -134, "600 K": -169, "900 K": -207}, "gap_of_these_bands_eV": 4.58}, "ground_state": {"method": "r²SCAN", "program": "dft", "energy_above_hull_meV_per_atom": 60, "magnetic_order": "none"}, "notes_on_the_results": {"notes": ["The bands have a gap of 4.58 eV, against a gap of 4.58 eV without spin–orbit coupling.", "The sums count the calculated bands' states within 1.2 eV of the band edges, with BoltzTraP2's limit on the Fermi function's argument (fd._FD_XMAX) set to 60. For the second set, our script finds the mean squared velocity at each energy in bins of 0.005 meV, on up to eight randomly shifted k-meshes.", "BoltzTraP2 interpolated the bands from 738 k-points that symmetry leaves distinct, and misses further points near the edges by about 1 meV. The crystal's lattice planes lie up to 13.3 Å apart, so each k-point near a band edge was put on a line of 16 across the zone, at right angles to those planes. As a check, the sums were repeated with lines of half as many, and with a Fourier series that is smoother from one line to the next, each time with other random shifts. That changes the given tables of Seebeck coefficients and conductivities by 5% or less, with a coefficient's size taken as at least 86 μV/K and at most 500. Any that it changes by over 5%, or doesn't give, is null, as is an axis's coefficient wherever its conductivity is. So is any mass or power factor that rests on one, or itself changes by over 10%, or whose best doping isn't settled.", "The highest power factor is sought among the dopings of 10¹⁷ to 10²¹ per cm³ that give the coefficient the carriers' own sign, and leave the Fermi level within 0.5 eV of the gap. At 600 and 900 K it is still rising at one of those limits.", "The remaining notes are on the crystal's structure and ground state.", "Learned potentials relaxed some other structures of this formula and put them higher, and DFT didn't calculate them, so one may still be lower."]}, "run_times": {"this_property": ["r²SCAN+SOC single point with band energies, 3 runs (16 atoms, 32 k-points): from 12 s (bands at 36 k-points) to 59 s (bands at 142 k-points) on 16 vCPUs, summing to 94 s.", "r²SCAN+SOC single point with band energies, 3 runs (16 atoms, 32 k-points, bands at 179 k-points): 40 to 47 s each on 16 vCPUs (Intel Xeon), summing to 2.2 min.", "BoltzTraP2, band interpolation and Boltzmann transport, 3 runs (16 atoms, 16 bands): from 27 s (400 irreducible k-points) to 35 s (738 irreducible k-points) on 4 vCPUs (AMD EPYC), summing to 93 s.", "Together these used 67 vCPU-minutes."]}}